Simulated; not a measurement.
{"formula": "WS1.256O0.744", "space_group": "R3m", "property": "random alloy", "of": {"alloy": "W(S1-xOx)2", "x": 0.372}, "method": {"name": "r²SCAN+rVV10 on a special quasirandom cell of 117 atoms, at 0 K and without the entropy of mixing; the gap is HSE06's without spin–orbit coupling, self-consistent on one k-point, plus what a dense mesh adds in the end members, and with degenerate band edges averaged", "program": "The DFT code, and icet 4.0 for the arrangement", "known_error": "In our tests on 150 semiconductors to which it gave 1 to 4 eV, HSE06 missed the measured gap by 0.3 eV on average, and was up to about 1 eV too narrow in ionic ones; in 15 alloys, mostly of tetrahedral semiconductors, its bowing was 0.2 eV off on average."}, "notes": ["The distances are means over each shared site's 3 nearest atoms.", "O is spread evenly over 2 kinds of site, though real atoms may prefer one.", "The formation energy is relative to bcc W, O₂ molecules and orthorhombic S₈.", "Coordinates of k are in the reciprocal axes of the conventional cell."], "caution": "Some of these results are doubtful; see the notes after them.", "structure": {"cell": {"a": 3.018, "c": 18.863}, "sites": [["W", "3a", 0, 0, 0], [{"S": 0.628, "O": 0.372}, "3a", 0, 0, 0.2571], [{"S": 0.628, "O": 0.372}, "3a", 0, 0, 0.4102]], "relaxed_in": "r²SCAN+rVV10", "starting_structure": "one between the relaxed WS2 and WO2, both begun in the structure of WS2, which is a measured one from the Crystallography Open Database"}, "values": {"band_gap_eV": 1.75, "band_gap_with_spin_orbit_eV": 1.71, "gap_type": "indirect", "valence_top_at": "zone-boundary point k = (0, 0, 1.5)", "conduction_bottom_at": "near k = (0.33, 0.33, 0)", "least_direct_gap_at_the_points_calculated_eV": 2.72, "bowing_at_this_x_eV": -0.5, "end_members_gaps_in_this_structure_eV": {"WS2": 1.6, "WO2": 1.64}, "mixing_energy_meV_per_atom": 53.3, "interaction_parameter_eV_per_shared_site": 0.343, "formation_energy_eV_per_atom": -1.3, "density_g_per_cm3": 7.91, "volume_Å3_per_atom": 16.53, "volume_above_vegards_law_percent": 7.8, "mean_nearest_neighbour_distances_Å": {"W–S": 2.4, "W–O": 2.06}}, "ground_state": {"method": "r²SCAN+rVV10", "program": "dft", "energy_above_hull_meV_per_atom": 74}, "notes_on_the_results": {"notes": ["The gap lies 0.1 eV above the line between the end members', and may be too wide by about as much, since so small a cell lacks the larger clusters that would narrow it. The bowing is in the same doubt.", "The gap with spin–orbit coupling is HSE06's, less the 0.04 eV that the coupling takes from r²SCAN+rVV10's gap in this cell.", "Among measured and predicted phases the hull is of WS2 (P6_3/mmc) and WO2 (Pnma), and lies 21 meV per atom below the end members in this structure, from which the mixing energy is taken.", "The structure is the supercell's average, in WS2's symmetry, and the atoms lie up to 0.49 Å from its sites. A learned potential took the relaxation's first steps, and DFT finished it."]}, "run_times": {"this_property": ["r²SCAN+rVV10 single point, 3 runs (3 atoms): from 2 s (108 k-points) to 14 s (196 k-points, spin-polarised) on 4 vCPUs (AMD EPYC), summing to 22 s.", "r²SCAN+rVV10 relaxation, 2 runs (3 atoms): 5 s (722 k-points, 4 steps) and 8 s (196 k-points, 7 steps) on 4 vCPUs.", "r²SCAN+rVV10 single point with band energies, 2 runs (3 atoms, 196 k-points): 3 s (bands at 37 k-points) and 4 s (bands at 151 k-points) on 4 vCPUs (AMD EPYC).", "r²SCAN+rVV10+SOC single point with band energies, 2 runs (3 atoms, 108 k-points): 3 s (bands at 11 k-points) and 3 s (with a search for the band edges over many further k-points) on 4 vCPUs (AMD EPYC).", "The learned potential PET-MAD, first guess at the structure, which DFT may not use (3 atoms): 11 s on 4 vCPUs (AMD EPYC).", "r²SCAN+rVV10 single point, 3 runs (3 atoms): from 6 s (256 k-points, spin-polarised) to 8 s (312 k-points) on 4 vCPUs (AMD EPYC), summing to 20 s.", "r²SCAN+rVV10 relaxation, 4 runs (3 atoms): from 8 s (196 k-points, 7 steps) to 12 s (256 k-points, 10 steps) on 4 vCPUs (AMD EPYC), summing to 38 s.", "r²SCAN+rVV10 relaxation (117 atoms, 2×2×2 k-mesh, 6 steps): 1.9 min on 16 vCPUs (AMD EPYC).", "r²SCAN+rVV10 single point with band energies, 4 runs (3 atoms): from 5 s (256 k-points, bands at 21 k-points) to 8 s (256 k-points, bands at 182 k-points) on 4 vCPUs (AMD EPYC), summing to 23 s.", "r²SCAN+rVV10 single point with band energies (117 atoms, 1 k-point, bands at 4 k-points): 37 s on 16 vCPUs (AMD EPYC).", "The learned potential PET-MAD, relaxations of the shaken end members, with the choice of their supercell (117 atoms): 80 s on 4 vCPUs (AMD EPYC).", "HSE06 single point with band energies, 4 runs (3 atoms, bands at 3 k-points): from 6 s (39 k-points) to 15 s (432 k-points) on 16 vCPUs (AMD EPYC), summing to 42 s.", "icet and the learned potential PET-MAD, search for a special quasirandom structure, and its relaxation to start DFT from (117 atoms): 85 s on 4 vCPUs (Intel Xeon).", "r²SCAN+rVV10+SOC single point with band energies, 2 runs (3 atoms, 39 k-points, bands at 3 k-points): 6 to 7 s each on 4 vCPUs (AMD EPYC).", "r²SCAN+rVV10+SOC single point with band energies (117 atoms, 1 k-point, bands at 2 k-points): 2.2 min on 16 vCPUs (AMD EPYC).", "HSE06 single point with unfolded bands (117 atoms, 1 k-point, bands at 2 k-points): 39 min on 16 vCPUs (AMD EPYC).", "Together these used 12 vCPU-hours.", "Of these, the runs added for a random alloy's supercell (methods run: r²SCAN+rVV10, a learned potential, HSE06, r²SCAN+rVV10+SOC) used 12 vCPU-hours.", "A calculation may also rest on runs that weren't added for it.", "Its runs, timed or not, include those on its pure end members."]}}